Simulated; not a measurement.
{"step": "SiH3SiH2SiH2* → SiH3SiH2* + SiH2*", "face": "C54-TiSi₂(111)", "about": "Part of a network of reactions for the thermal atomic layer deposition of TiSi2 on itself. The slab was cut from the crystal at rev-vdW-DF2's lattice (a = 4.805, b = 8.267, c = 8.541 Å), and is 6.9 Å thick, with its lowest 42% of atoms held and Si outermost. In rev-vdW-DF2 it had the lowest surface energy of 26 endings of 9 low-index faces that aren't polar, each in its smallest cell, at chemical potentials midway between those of the film's equilibria with its two neighbouring solids. In rev-vdW-DF2's tests of this slab with Cl, CO and an adatom, a finer k-mesh than the energies' moved an energy of adsorption by up to 0.01 eV (1.1%), a wider cell (where the site was the same) by 0.006 eV (0.5%), and more held layers by 0.04 eV (3.5%), where the percentages are of those energies' mean size. The film is taken to be this form of the crystal, though it may grow in another, or be amorphous.", "method": "Plane-wave PAW DFT in our DFT code. rev-vdW-DF2 made the structures and vibrations, from starts that learned potentials proposed, and r²SCAN+rVV10, optB88-vdW and RPBE are single points on those structures. optB88-vdW is close kin to rev-vdW-DF2, so their agreement shows little, and RPBE has no dispersion, so it binds large fragments too weakly. A star marks what is adsorbed. Each fragment is alone in its cell on a clean face, where a film that grows is crowded and rough. Energies are electronic, with no zero-point energy unless they say so. The slab is Ti24Si48, with its lowest 30 atoms held, in a cell of 1.36 nm² by 25 Å, with a dipole correction. Its k-mesh is 2×2 shifted for structures and 3×3 for energies, which are extrapolated from a Gaussian smearing of 0.2 eV. Each energy had a search for lower electronic states. rev-vdW-DF2's also tested for a magnet, and the other methods have spin only where it found one. Wavenumbers are with the slab held still, so by the reduced mass the stretch of a bond to one of its atoms is too low, by up to about half where that atom is much the lighter. Reactants and products are each at their lowest found, and apart, from runs that aren't among those timed here. Atoms count as bonded within 1.22 times the sum of their covalent radii plus 0.1 Å, and hollows of different stacking aren't told apart.", "search": "The learned potential PET-MAD began 18 scans and 40 guesses with the bonds half made, and refined the lowest, which it also tried at 24 other places. Another learned potential climbed from 32 copies of the lowest tops. DFT tried 2 of the lowest paths, and a lower one may exist. Moves between sites and conformers are taken to be faster than the step. One calculator jumped between all these structures, which is the likely cause of any warning on its trajectory's energy.", "known_errors": ["Against 15 barriers of small molecules on Ru, Rh, Ir and NiAl, derived from measurements (three are those of functionals that match molecular beams, one of them RPBE), the mean absolute error was 0.41 eV (46% of the mean size) in rev-vdW-DF2, 0.50 (55%) in r²SCAN+rVV10, 0.35 (39%) in optB88-vdW and 0.16 (18%) in RPBE. On average rev-vdW-DF2 put the 7 from the gas 0.56 eV (77%) too low, the 5 splittings on the surface 0.29 eV (31%) too low and the 3 recombinations 0.28 eV (22%) too high. In rev-vdW-DF2, 29 differences between them of over 0.2 eV (0.87 on average) were 58% off, and 86% had the right sign. So rev-vdW-DF2 missed our pass mark (0.2 eV and 25%, with differences under 50% off and 85% right in sign). RPBE met it. Trends between faces are barely tested. No measured case had a halogen, a precursor or a large ligand, or was on Mo or a silicide.", "A random 162 steps were searched again on PET-MAD alone, about three times as hard and from another seed. In rev-vdW-DF2 its top was over 0.1 eV lower (about 14% of a typical barrier) in 24, and that much higher in 11. Only 10 of the lower ones were converged saddles that lead to the products, and those were at most 0.5 eV lower.", "As a test of the program alone, VASP made r²SCAN+rVV10 single points on the same structures for 1099 steps of smaller fragments without spin. Its barriers differed from our DFT code's by a mean 0.004 eV (0.6% of their mean size), and by at most 0.03."], "outcome": "The top is a saddle that was converged on DFT's forces, with a negative curvature along its mode. DFT relaxations from its two sides gave the structures before and after it. Those could stop at 0.05 eV/Å, so either may be a shelf and no true minimum.", "top_above_the_reactants_eV": {"rev-vdW-DF2": 0.47, "r²SCAN+rVV10": 0.62, "optB88-vdW": 0.56, "RPBE": 0.48, "range": "0.15 eV, 28% of their mean size (0.15 eV without RPBE)"}, "reaction_energy_eV": {"rev-vdW-DF2": -0.07, "r²SCAN+rVV10": -0.06, "optB88-vdW": -0.12, "RPBE": -0.28, "range": "0.22 eV, 166% of their mean size (0.06 eV without RPBE)", "signs": "agree"}, "rates": {"about": "By transition-state theory, at kT/h over the highest in free energy of the top and the two sides, with no tunnelling, diffusion or count of equivalent paths. Where two fragments meet, a constant is per site, and is to be multiplied by both coverages. The adsorbate's atoms vibrate harmonically on a rigid slab, with imaginary modes and those under 50 cm⁻¹ raised to that, which understates the entropy of what is loosely bound.", "°C": [200, 300, 400], "forward": {"rev-vdW-DF2_zero_point_change_to_the_top_eV": -0.01, "rev-vdW-DF2_prefactor_over_the_top_at_300_°C_per_s": "1.5e+13", "log10_rate_constant_per_s": {"rev-vdW-DF2": [8.2, 9.1, 9.7], "r²SCAN+rVV10": [6.6, 7.8, 8.6], "optB88-vdW": [7.2, 8.3, 9.0], "RPBE": [8.1, 9.0, 9.7], "range": [1.6, 1.3, 1.1], "range_without_RPBE": [1.6, 1.3, 1.1]}}, "backward": {"rev-vdW-DF2_zero_point_change_to_the_top_eV": -0.03, "rev-vdW-DF2_prefactor_over_the_top_at_300_°C_per_s": "1.4e+12", "log10_rate_constant_per_s": {"rev-vdW-DF2": [6.8, 7.8, 8.4], "r²SCAN+rVV10": [5.2, 6.4, 7.3], "optB88-vdW": [5.3, 6.5, 7.3], "RPBE": [4.5, 5.8, 6.8], "range": [2.3, 2.0, 1.6], "range_without_RPBE": [1.6, 1.4, 1.1]}}}, "in_rev-vdW-DF2": {"apart": {"SiH3SiH2SiH2*": "Si to 1 Si and 1 Ti; Si to 1 Ti; H to 1 Si and 1 Ti", "SiH2*": "Si to 2 Si and 1 Ti", "SiH3SiH2*": "Si to 1 Si and 1 Ti; H to 1 Ti"}, "along_the_path": {"before": {"eV_against_the_top_on_the_structures_mesh": -0.07, "parting_Si1–Si4_Å": 2.44, "bonded": "Si to 2 Si and 2 Ti; H to 1 Ti (×2); Si to 1 Si and 1 Ti"}, "top": {"eV_against_the_top_on_the_structures_mesh": 0.0, "parting_Si1–Si4_Å": 2.69, "bonded": "Si to 2 Si and 2 Ti; H to 1 Ti (×2); Si to 1 Si and 1 Ti"}, "after": {"eV_against_the_top_on_the_structures_mesh": -0.27, "parting_Si1–Si4_Å": 3.5, "bonded": "Si to 3 Si and 2 Ti; H to 1 Ti (×2); Si to 1 Si and 1 Ti"}}, "at_the_top": {"bonds_to_the_slab_Å": {"Si1–Si(s)": [2.49, 2.7], "Si1–Ti(s)": [2.58, 2.77], "H3–Ti(s)": [1.95], "Si4–Si(s)": [2.52], "Si4–Ti(s)": [2.83], "H5–Ti(s)": [1.98]}, "own_bonds_Å": {"Si1–H2": 1.51, "Si1–H3": 1.63, "Si1–Si4": 2.69, "Si4–H5": 1.58, "Si4–H6": 1.51, "Si4–Si7": 2.36, "Si7–H8": 1.5, "Si7–H9": 1.5, "Si7–H10": 1.49}, "bader_charge_e": -0.54, "bader_charges_e": {"Si1": 0.9, "Si4": 0.99, "Si7": 1.95}, "work_function_eV": {"clean": 4.68, "with_it": 4.61}, "d_band_centre_of_the_bonded_atoms_when_clean_eV": 1.1, "largest_move_of_a_slab_atom_Å": 0.47, "wavenumbers_cm-1": "84i 62 69 106 131 138 180 214 239 398 418 447 475 498 519 643 672 694 834 896 911 1021 1103 1400 1614 2026 2050 2128 2138 2148", "structure_Å": "Si1 0.00 0.00 0.80; H2 -0.44 -0.55 2.14; H3 1.62 0.01 1.00; Si4 -0.25 2.56 1.58; H5 -0.88 3.91 1.04; H6 -1.37 2.10 2.48; Si7 1.48 3.40 2.96; H8 0.92 3.94 4.23; H9 2.42 2.28 3.29; H10 2.23 4.48 2.25; Ti(s) -0.99 0.49 -1.73; Ti(s) 1.91 -0.27 -0.90; Si(s) 0.84 2.12 -0.65; Si(s) 0.45 -2.32 0.01; Ti(s) -1.11 3.63 -0.90"}}, "run_times": ["a search for a fragment's poses with the learned potential PET-MAD (82 atoms): 626 s on 16 vCPUs (AMD EPYC).", "a search for a step's saddles with the learned potential PET-MAD (82 atoms): 1,040 s on 16 vCPUs (AMD EPYC).", "rev-vdW-DF2 search for a saddle and its ends in our DFT code, with the learned potential PET-MAD choosing the steps (82 atoms): 409 s on 16 vCPUs (AMD EPYC).", "rev-vdW-DF2 relaxation of a slab in our DFT code (72 atoms): 25 s on 16 vCPUs (AMD EPYC).", "rev-vdW-DF2 single point on a slab in our DFT code, with a search for lower electronic states, 3 runs (72 to 82 atoms): 14 to 272 s each on 16 vCPUs (AMD EPYC).", "r²SCAN+rVV10 single point on a slab in our DFT code, with a search for lower electronic states, 2 runs (72 to 82 atoms): 85 to 100 s each on 16 vCPUs (AMD EPYC).", "optB88-vdW single point on a slab in our DFT code, with a search for lower electronic states, 2 runs (72 to 82 atoms): 27 to 47 s each on 16 vCPUs (AMD EPYC).", "RPBE single point on a slab in our DFT code, with a search for lower electronic states, 2 runs (72 to 82 atoms): 19 to 33 s each on 16 vCPUs (AMD EPYC).", "searches for saddles and their ends with a learned potential, and not DFT (82 atoms): 11 s on one shared H100.", "rev-vdW-DF2 force constants of an adsorbate by finite differences in our DFT code, 2 runs (82 atoms): 280 to 315 s each on 16 vCPUs (AMD EPYC)."]}